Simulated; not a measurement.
{"formula": "CoRu2Ga3", "space_group": "P4/mmm", "property": "plasma frequency and Fermi velocity", "method": {"name": "r²SCAN", "program": "The DFT code and BoltzTraP2 26.3.1", "known_error": "In our tests on 28 metals, its plasma frequencies missed the measured ones by 13% in the median and were mostly too high, most of all in the magnets Fe and FeSn, at 1.7 and 2.6 times the measured."}, "notes": ["BoltzTraP2 interpolated the bands from 570 irreducible k-points. The sums over the Fermi surface are at 300 K, without spin–orbit coupling, averaged over magnetic domains. The plasma frequency is Drude's, unscreened. All electrons are taken to have one mean free path λ, which isn't calculated. Correlations that make electrons heavier are left out.", "These are the figures of the magnetic order that is given, and can change much with that order.", "The remaining notes are on the crystal's structure and ground state.", "r²SCAN puts the magnetic metals Cr, Fe and Co too low in energy beside many of their compounds, so one that has been made can seem unstable, most of all where that element is among its competing phases.", "r²SCAN can give a metal moments that are too large, or that the real one lacks, and can choose the wrong order."], "caution": "The crystal's structure or ground state is in some doubt; see the notes after the results.", "values": {"plasma_frequency_eV": 4.62, "rms_fermi_velocity_1e5_m_per_s": 4.08, "resistivity_times_mean_free_path_1e-16_ohm_m2": 11.1, "lowest_plasma_frequency_eV": 3.7, "highest_plasma_frequency_eV": 5.01, "resistivity_times_mean_free_path_along_best_axis_1e-16_ohm_m2": 9.51, "resistivity_times_mean_free_path_along_worst_axis_1e-16_ohm_m2": 16.6}, "structure": {"cell": {"a": 2.967, "c": 8.819}, "sites": [["Co", "1a", 0, 0, 0], ["Ru", "2g", 0, 0, 0.326], ["Ga", "1d", 0.5, 0.5, 0.5], ["Ga", "2h", 0.5, 0.5, 0.1581]], "relaxed_in": "r²SCAN", "starting_structure": "a calculated one from the Alexandria database"}, "ground_state": {"method": "r²SCAN", "program": "dft", "energy_above_hull_meV_per_atom": 54, "magnetic_order": "antiferromagnetic"}, "notes_on_the_results": {"notes": ["The plasma frequency is 5.01 eV in the ab plane and 3.70 along c, with a root mean square of 4.62. On their own k-mesh, these sums have 0.63 states per eV and atom at the Fermi level.", "The resistivity times λ is 9.51 × 10⁻¹⁶ Ω m² in the ab plane and 16.6 along c, with a harmonic mean of 11.1.", "The remaining notes are on the crystal's structure and ground state.", "In its magnetic order, a distortion strains the crystal by up to 0.6%, which is averaged out in the structure that is given."]}, "run_times": {"this_property": ["r²SCAN single point with band energies, 5 runs (12 atoms, 528 k-points, spin-polarised): from 23 s (bands at 93 k-points) to 39 s (bands at 570 k-points) on 16 vCPUs (AMD EPYC), summing to 2.8 min.", "BoltzTraP2, band interpolation and Boltzmann transport, 3 runs (12 atoms, 20 bands): from 9 s (93 irreducible k-points) to 12 s (570 irreducible k-points) on 4 vCPUs (AMD EPYC), summing to 31 s.", "Together these used 47 vCPU-minutes."]}}